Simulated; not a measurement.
{"material": "amorphous SiO₂/largely crystalline HfO₂ with an oxide layer of 50% Ag and 50% Mg", "family": "dipole layers between amorphous silica and largely crystalline hafnia", "design": {"dopant": "Mg", "codopant": "Ag", "share": 50}, "added_cations_1e14_per_cm2": {"Ag": 3.63, "Mg": 3.63}, "method": "Learned potentials made this structure. NEP89 quenched the two films, and PET-MAD relaxed them, and then, with every mass set to 25 u, melted the middle of the stack at 5000 K, held it at 3200 K for 4.5 ps, cooled it to 1400 K in 9 ps and then to 100 K, and relaxed it. r²SCAN at 500 eV (PAW, Γ point, dipole correction) then relaxed it for up to 12 steps, towards 0.12 eV/Å. Atoms tagged 0 stayed where the potentials put them, and those tagged 2 moved as one body. The undoped stacks' and crystalline oxides' values were calculated beforehand in the DFT code, with the same PAW files. A threshold shift is the vacuum step of a blank, which is the same stack with a layer of HfO₂, less this stack's.", "check_against_measurements": "This method missed its check: for six elements, differences between mean shifts were 0.32 V off, where 0.25 was allowed and predicting no change gives 0.44. That supports a large change's direction, and not its size. The other quantities are unchecked. No measured shift was compared for Ag.", "limits": "There is no silicon channel, gate metal or fixed charge, and the layer was put at the interface by hand. The potentials have no explicit long-range electrostatics. PET-MAD's energies favour large dipoles more than r²SCAN's do, so it probably exaggerates differences between layers. The slab's free faces can set its gap. The melt's height is fixed by an assumed volume for each oxide, which the added thickness mostly repeats.", "note": "This is one small glass. Its step scatters from glass to glass by 0.6 to 1.2 V, depending on the layer, so only the mean of many is a prediction. A state's shares are as the DFT code divides it among the atoms, and another division would give other shares.", "zero_of_the_shifts": "The blank only adds HfO₂ to HfO₂, which should shift nothing, yet its vacuum step lies 0.26 ± 0.05 V from that of the stack with no layer, for an unknown cause. So the zero of these shifts is unsure by about that much, and those from the blank were mostly more negative than the measured ones.", "threshold_shift_of_all_cells_V": {"mean": -0.776, "standard_error": 0.081, "cells": 123, "mean_from_the_stack_with_no_layer": -0.506}, "r2SCAN": {"vacuum_step_hafnia_less_silica_eV": 0.806, "slab_gap_eV": 2.379, "highest_filled_state_shares": {"O": 0.9, "Si": 0.0, "Hf": 0.04, "Mg": 0.0, "Ag": 0.05}, "lowest_empty_state_shares": {"O": 0.55, "Si": 0.09, "Hf": 0.05, "Mg": 0.05, "Ag": 0.26}, "threshold_shift_V": -2.647, "largest_force_left_eV_per_angstrom": 0.078, "dopants": {"Ag": {"effective_coordination_number": 3.1, "oxygen_bond_angstrom": 2.318, "share_of_its_oxygens_on_Si": 0.43, "share_of_its_oxygens_on_Hf": 0.79}, "Mg": {"effective_coordination_number": 3.87, "oxygen_bond_angstrom": 1.981, "share_of_its_oxygens_on_Si": 0.47, "share_of_its_oxygens_on_Hf": 0.53}}, "Si_O_Si_bridges": 40, "oxygens_on_one_Si": 15, "O_O_bonds": 0}, "structure_from_the_learned_potentials": {"cell_angstrom": [10.5, 10.5, 29.0], "elements": "O Si O Si O O Si Si O Si O Si O O O O Si O O O O Si Si O O O Si O O O O O Si O O O O Si O O O O Si O O Si Si Si O O O Si O O Si O O O O O O Si Si O O O O O Si Si Si Si O Hf O O Hf O O O Hf Hf O O O Hf O Hf O Hf O O Hf O O O O Hf O O O O O Hf Hf O O Hf Hf O O Hf Hf O Hf O O Hf O O O O O O O O Hf O Hf O Hf O O O O O O Hf O O O Hf Hf Hf Mg O Ag O Ag O Mg O Mg Mg O O Ag Ag", "tags": "00111000011111000101011110011001010101110110101111110011011000000000001111222222211212111121222212111111212122222222212111122221112212121111211111111111111111", "positions_angstrom": [[10.264, 2.8, 5.752], [2.263, 7.018, 7.296], [3.164, 9.358, 13.166], [6.941, 10.225, 11.967], [4.01, 7.654, 11.211], [3.798, 2.827, 8.541], [10.419, 5.594, 7.792], [8.931, 3.667, 6.261], [3.517, 6.931, 6.293], [4.395, 8.55, 12.535], [5.923, 2.458, 10.205], [4.304, 2.713, 10.073], [7.587, 4.021, 11.651], [5.313, 9.942, 12.038], [2.628, 7.058, 8.877], [5.298, 7.05, 8.117], [6.586, 6.3, 8.709], [7.422, 9.998, 10.455], [7.691, 7.498, 8.774], [8.915, 6.313, 10.772], [1.378, 5.684, 7.113], [8.827, 0.05, 15.939], [2.336, 8.632, 17.397], [8.771, 2.39, 10.091], [3.384, 8.037, 16.308], [4.754, 1.205, 6.6], [3.985, 2.627, 6.937], [8.538, 10.215, 7.915], [0.788, 0.53, 11.097], [5.816, 10.239, 8.57], [1.142, 0.468, 6.382], [2.761, 4.406, 13.129], [9.658, 3.0, 8.822], [2.471, 10.219, 17.615], [2.437, 2.69, 6.388], [1.409, 3.253, 11.148], [10.167, 6.987, 8.568], [7.571, 5.64, 11.393], [3.899, 4.097, 10.807], [7.506, 0.788, 15.417], [7.506, 3.908, 5.474], [1.63, 8.512, 10.898], [7.374, 10.019, 8.856], [3.308, 9.922, 7.692], [0.493, 0.149, 19.817], [5.055, 7.336, 6.53], [0.625, 9.604, 10.274], [9.117, 7.472, 9.659], [6.421, 5.797, 10.236], [7.231, 1.398, 12.162], [9.675, 8.842, 10.322], [2.48, 4.463, 11.555], [1.452, 8.335, 6.788], [1.031, 9.946, 8.789], [2.596, 7.291, 10.475], [3.396, 1.548, 10.938], [5.306, 8.948, 6.306], [1.986, 5.911, 11.09], [7.332, 6.378, 12.773], [5.923, 6.235, 5.664], [10.247, 4.506, 8.974], [1.723, 9.815, 7.367], [6.281, 4.722, 6.236], [6.855, 5.044, 7.725], [4.933, 3.802, 6.308], [8.547, 2.899, 7.644], [9.44, 5.187, 6.571], [0.447, 2.175, 8.237], [0.943, 2.064, 6.667], [4.836, 10.209, 7.265], [1.798, 1.721, 11.546], [7.394, 2.578, 10.957], [2.513, 5.246, 17.418], [8.543, 4.415, 15.764], [0.622, 6.383, 23.462], [0.617, 8.825, 23.524], [9.372, 2.437, 23.101], [2.368, 6.432, 21.503], [4.118, 6.382, 23.46], [2.369, 1.185, 21.519], [2.368, 7.678, 23.092], [1.066, 3.726, 17.289], [7.756, 10.41, 19.915], [9.368, 9.157, 21.71], [5.294, 7.752, 13.566], [5.871, 2.437, 23.101], [4.108, 0.121, 19.915], [5.971, 4.11, 18.921], [10.162, 3.257, 15.691], [2.539, 5.909, 19.349], [5.866, 6.436, 21.503], [8.717, 6.386, 15.093], [0.621, 5.02, 21.985], [2.369, 3.903, 21.704], [7.62, 8.825, 23.525], [0.62, 3.582, 23.52], [9.888, 3.216, 18.573], [9.369, 7.681, 23.094], [8.535, 7.169, 18.283], [5.38, 6.102, 18.113], [4.479, 4.658, 15.413], [6.01, 9.713, 18.009], [2.124, 2.69, 15.808], [9.196, 5.103, 18.971], [4.119, 10.272, 22.001], [2.509, 7.796, 18.783], [9.372, 6.433, 21.506], [3.488, 3.226, 14.557], [7.62, 10.273, 22.004], [5.871, 3.908, 21.706], [7.62, 1.14, 23.478], [2.37, 2.435, 23.102], [0.619, 10.272, 22.002], [9.373, 3.903, 21.702], [7.623, 5.019, 21.983], [0.623, 1.138, 23.478], [4.117, 8.823, 23.522], [9.636, 7.381, 16.64], [4.12, 1.137, 23.477], [4.793, 1.778, 14.121], [4.135, 4.821, 19.882], [0.656, 5.288, 19.732], [1.983, 2.582, 18.59], [5.87, 9.161, 21.714], [7.623, 3.582, 23.516], [5.87, 1.189, 21.519], [5.868, 7.679, 23.092], [7.314, 3.726, 14.479], [7.241, 7.744, 14.323], [9.16, 0.427, 17.495], [4.119, 5.019, 21.985], [2.368, 9.158, 21.711], [7.503, 5.022, 19.942], [9.37, 1.184, 21.52], [0.848, 8.308, 16.75], [7.618, 6.385, 23.456], [7.382, 2.379, 19.34], [2.325, 0.83, 19.296], [10.182, 5.453, 17.122], [5.094, 2.411, 18.36], [4.119, 3.58, 23.518], [9.109, 1.359, 19.295], [4.445, 6.358, 16.453], [5.937, 0.77, 19.261], [3.872, 0.631, 12.866], [7.631, 9.347, 13.081], [5.642, 5.092, 13.551], [10.149, 0.258, 14.997], [9.661, 8.705, 19.444], [6.181, 7.311, 15.97], [6.777, 1.961, 14.172], [8.491, 8.884, 15.787], [0.647, 1.844, 14.781], [6.591, 7.846, 17.949], [7.584, 4.478, 17.483], [2.048, 1.646, 13.161], [5.208, 0.157, 16.212], [1.408, 9.425, 14.5]]}, "structure_after_r2SCAN": {"cell_angstrom": [10.5, 10.5, 29.0], "elements": "O Si O Si O O Si Si O Si O Si O O O O Si O O O O Si Si O O O Si O O O O O Si O O O O Si O O O O Si O O Si Si Si O O O Si O O Si O O O O O O Si Si O O O O O Si Si Si Si O Hf O O Hf O O O Hf Hf O O O Hf O Hf O Hf O O Hf O O O O Hf O O O O O Hf Hf O O Hf Hf O O Hf Hf O Hf O O Hf O O O O O O O O Hf O Hf O Hf O O O O O O Hf O O O Hf Hf Hf Mg O Ag O Ag O Mg O Mg Mg O O Ag Ag", "tags": "00111000011111000101011110011001010101110110101111110011011000000000001111222222211212111121222212111111212122222222212111122221112212121111211111111111111111", "positions_angstrom": [[10.264, 2.8, 5.752], [2.263, 7.018, 7.296], [3.165, 9.361, 13.108], [6.954, 10.244, 11.965], [4.027, 7.682, 11.161], [3.798, 2.827, 8.541], [10.419, 5.594, 7.792], [8.931, 3.667, 6.261], [3.517, 6.931, 6.293], [4.416, 8.572, 12.495], [5.928, 2.456, 10.183], [4.307, 2.704, 10.078], [7.607, 4.023, 11.604], [5.325, 9.971, 12.006], [2.628, 7.058, 8.877], [5.298, 7.05, 8.117], [6.586, 6.3, 8.709], [7.438, 10.028, 10.442], [7.691, 7.498, 8.774], [8.919, 6.3, 10.748], [1.378, 5.684, 7.113], [8.816, 0.068, 15.876], [2.343, 8.659, 17.291], [8.778, 2.375, 10.074], [3.402, 8.076, 16.202], [4.754, 1.205, 6.6], [3.985, 2.627, 6.937], [8.527, 10.255, 7.886], [0.79, 0.533, 11.078], [5.816, 10.239, 8.57], [1.142, 0.468, 6.382], [2.757, 4.396, 13.132], [9.658, 3.0, 8.822], [2.456, 10.247, 17.513], [2.437, 2.69, 6.388], [1.418, 3.25, 11.134], [10.167, 6.987, 8.568], [7.573, 5.641, 11.385], [3.911, 4.088, 10.81], [7.478, 0.769, 15.339], [7.506, 3.908, 5.474], [1.612, 8.492, 10.882], [7.381, 10.07, 8.855], [3.308, 9.922, 7.692], [0.499, 0.148, 19.72], [5.055, 7.336, 6.53], [0.623, 9.601, 10.277], [9.113, 7.472, 9.657], [6.415, 5.798, 10.228], [7.241, 1.413, 12.144], [9.67, 8.848, 10.304], [2.491, 4.453, 11.562], [1.452, 8.335, 6.788], [1.031, 9.946, 8.789], [2.604, 7.289, 10.478], [3.394, 1.54, 10.909], [5.306, 8.948, 6.306], [2.01, 5.905, 11.09], [7.339, 6.386, 12.749], [5.923, 6.235, 5.664], [10.247, 4.506, 8.974], [1.723, 9.815, 7.367], [6.281, 4.722, 6.236], [6.855, 5.044, 7.725], [4.933, 3.802, 6.308], [8.547, 2.899, 7.644], [9.44, 5.187, 6.571], [0.447, 2.175, 8.237], [0.943, 2.064, 6.667], [4.836, 10.209, 7.265], [1.803, 1.718, 11.54], [7.397, 2.576, 10.946], [2.529, 5.281, 17.345], [8.554, 4.464, 15.73], [0.634, 6.377, 23.376], [0.628, 8.818, 23.438], [9.383, 2.43, 23.015], [2.379, 6.426, 21.417], [4.129, 6.375, 23.374], [2.38, 1.178, 21.433], [2.379, 7.672, 23.006], [1.062, 3.768, 17.275], [7.777, 10.414, 19.817], [9.38, 9.151, 21.624], [5.314, 7.772, 13.513], [5.882, 2.43, 23.015], [4.113, 0.12, 19.822], [5.978, 4.091, 18.871], [10.159, 3.293, 15.659], [2.572, 5.944, 19.299], [5.877, 6.43, 21.417], [8.736, 6.426, 15.046], [0.632, 5.013, 21.899], [2.38, 3.896, 21.618], [7.631, 8.818, 23.439], [0.631, 3.575, 23.434], [9.864, 3.256, 18.517], [9.38, 7.674, 23.008], [8.535, 7.202, 18.237], [5.339, 6.14, 18.084], [4.494, 4.671, 15.378], [6.016, 9.704, 17.94], [2.115, 2.709, 15.791], [9.213, 5.148, 18.942], [4.13, 10.265, 21.915], [2.52, 7.82, 18.671], [9.383, 6.426, 21.42], [3.495, 3.229, 14.574], [7.632, 10.266, 21.918], [5.882, 3.901, 21.62], [7.632, 1.133, 23.392], [2.381, 2.428, 23.016], [0.63, 10.265, 21.916], [9.384, 3.896, 21.616], [7.634, 5.012, 21.897], [0.634, 1.131, 23.392], [4.129, 8.817, 23.436], [9.644, 7.411, 16.606], [4.132, 1.131, 23.391], [4.803, 1.818, 14.067], [4.135, 4.795, 19.795], [0.701, 5.281, 19.628], [1.964, 2.593, 18.545], [5.882, 9.155, 21.628], [7.634, 3.575, 23.43], [5.881, 1.182, 21.433], [5.88, 7.673, 23.006], [7.349, 3.777, 14.414], [7.254, 7.758, 14.332], [9.162, 0.488, 17.409], [4.13, 5.012, 21.899], [2.38, 9.151, 21.625], [7.508, 5.028, 19.86], [9.381, 1.177, 21.434], [0.87, 8.326, 16.614], [7.629, 6.378, 23.37], [7.376, 2.394, 19.301], [2.33, 0.835, 19.226], [10.177, 5.491, 17.074], [5.116, 2.397, 18.252], [4.13, 3.574, 23.432], [9.106, 1.396, 19.239], [4.403, 6.364, 16.437], [5.94, 0.766, 19.192], [3.868, 0.635, 12.878], [7.661, 9.345, 13.04], [5.643, 5.129, 13.538], [10.125, 0.277, 14.912], [9.678, 8.768, 19.313], [6.174, 7.303, 15.929], [6.768, 2.02, 14.177], [8.491, 8.906, 15.75], [0.635, 1.863, 14.783], [6.573, 7.828, 17.932], [7.558, 4.505, 17.413], [2.055, 1.631, 13.143], [5.187, 0.097, 16.138], [1.38, 9.411, 14.436]]}, "run_times": ["melt and quench of 2 cells with the learned potential PET-MAD, 64 runs (158 atoms): 2,712 to 5,168 s each on 4 vCPUs (AMD EPYC, Intel Xeon).", "r²SCAN relaxation, 124 runs (158 atoms): 103 to 993 s each on 16 vCPUs (AMD EPYC, Intel Xeon).", "HSE06 single point, 3 runs (158 atoms): 887 to 1,082 s each on 16 vCPUs (Intel Xeon)."]}